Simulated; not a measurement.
{"formula": "K2TcN3", "space_group": "Cmcm", "property": "electric field gradients and quadrupole couplings", "method": {"name": "r²SCAN", "program": "dft", "known_error": "In our tests on 74 crystals, 83 quadrupole couplings of various elements lay typically 10% from the measured ones, and within 25% four times in five, though small ones can be far off."}, "notes": ["The gradients are for atoms at rest. Vzz is the tensor's principal value of largest size. A coupling is the size of eQVzz/h, for the isotope's tabulated quadrupole moment Q (Stone, IAEA, INDC(NDS)-0833, 2021). A site's number counts its element's sites in the structure's order."], "caution": "Some of these results are doubtful; see the notes after them.", "structure": {"cell": {"a": 11.836, "b": 6.79, "c": 5.977}, "sites": [["K", "8g", 0.1516, 0.2879, 0.25], ["Tc", "4c", 0, 0.8345, 0.25], ["N", "4a", 0, 0, 0], ["N", "8g", 0.1201, 0.6886, 0.25]], "relaxed_in": "r²SCAN", "starting_structure": "a calculated one from the Alexandria database"}, "values": {"sites": {"K": {"Vzz_1e21_V_per_m2": -1.1, "asymmetry": 0.64, "isotope": "39K", "quadrupole_coupling_size_MHz": 1.6, "highest_NQR_line_MHz": 0.853}, "Tc": {"Vzz_1e21_V_per_m2": 3.98, "asymmetry": 0.89, "isotope": "99Tc", "quadrupole_coupling_size_MHz": 12.4, "highest_NQR_line_MHz": 1.93}, "N1": {"Vzz_1e21_V_per_m2": -3.96, "asymmetry": 0.7, "Vzz_axis": "along a", "isotope": "14N", "quadrupole_coupling_size_MHz": 1.96, "highest_NQR_line_MHz": 1.81}, "N2": {"Vzz_1e21_V_per_m2": 3.64, "asymmetry": 0.97, "Vzz_axis": "along c", "isotope": "14N", "quadrupole_coupling_size_MHz": 1.8, "highest_NQR_line_MHz": 1.79}}}, "ground_state": {"method": "r²SCAN", "program": "dft", "energy_above_hull_meV_per_atom": 12, "magnetic_order": "none"}, "notes_on_the_results": {"notes": ["By Löwdin's projections, N1's p orbital along the axis of Vzz holds 1.58 electrons, and the two across it 1.36 each on average; N2's p orbital along the axis of Vzz holds 1.31 electrons, and the two across it 1.40 each on average. These counts move charge from anions to cations, so they compare only between sites with like neighbours, and to about 0.03 electron. In our tests such counts followed large changes of a gradient, but not always those of about 10%.", "Where the asymmetry is near 1, Vzz's sign and axis say little.", "The remaining notes are on the crystal's structure and ground state.", "The crystal's relaxation began in space group Cmc2_1 with 12 atoms in the primitive cell, and ended within 0.03 Å of the higher symmetry of space group Cmcm.", "At its size, the gap in r²SCAN is typically 20 to 40% too narrow, by our tests, and can be under half the real one."]}, "run_times": {"this_property": ["r²SCAN single point with electric field gradients (12 atoms, 160 k-points): 20 s on 4 vCPUs (Intel Xeon).", "r²SCAN single point (12 atoms, 160 k-points): 31 s on 4 vCPUs (Intel Xeon).", "Together these used 3.4 vCPU-minutes."]}}